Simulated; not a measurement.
{"formula": "YPb3", "space_group": "Pm-3m", "property": "optical response and colour of a metal", "method": {"name": "r²SCAN", "program": "dft", "known_error": "In our tests on 21 metals, its reflectance near 633 nm missed the measured one by 4 percentage points in the median, but by 19 to 28 in copper, TiN and AuAl₂, and in an earlier test by 38 in VN."}, "notes": ["The spectrum is that of independent particles, without local fields or spin–orbit coupling. The free electrons' damping isn't calculated, but taken as 0.1 eV. The transitions between bands are smeared by 0.1 eV, and their lifetimes, which would smooth peaks and dips, are left out.", "A reflectance is a flat surface's at normal incidence, and the colour is that of its mirror reflection in daylight. They and ε are means over polarisations. The film is free-standing and has that mean ε, and the sunlight is AM1.5G. The sphere is far smaller than the wavelength, and a value for a range is a mean over photon energy.", "The lowest plasmon is taken as the first energy at which ε₁ rises through zero with an ε₂ under 2, or under 5 if that zero is sharp. The strongest peak of energy loss can lie far higher. Over 8 eV ε₁ often grazes zero, so the plasmon can be many eV wide, and another zero could have counted. Its energy hasn't been tested against measurement."], "caution": "The crystal's structure or ground state is in some doubt; see the notes after the results.", "structure": {"cell": {"a": 4.86}, "sites": [["Y", "1a", 0, 0, 0], ["Pb", "3c", 0, 0.5, 0.5]], "relaxed_in": "r²SCAN", "starting_structure": "a measured one from the Crystallography Open Database"}, "values": {"unscreened_plasma_energy_of_free_electrons_eV": 6.99, "lowest_plasmon_eV": 13.08, "interband_onset_eV": null, "reflectance_percent": {"450 nm": 68, "550 nm": 71, "633 nm": 74, "650 nm": 75}, "permittivity_at_633_nm": {"ε1": -18, "ε2": 21}, "interband_ε2": {"0.5 eV": 54, "0.75 eV": 43, "1 eV": 46, "1.25 eV": 43, "1.5 eV": 35, "2 eV": 20, "3 eV": 11, "5 eV": 7.3}, "plasmonic_quality_−ε1/ε2_at_633_nm": 0.87, "colour_CIELAB": {"L*": 87, "a*": 1, "b*": 2, "C*": 3}, "sunlight_absorbed_by_an_opaque_piece_percent": 25, "daylight_through_a_10_nm_film_percent": 20, "absorption_of_a_small_sphere_in_water_um2_per_um3": {"400 to 700 nm": 13, "700 to 1350 nm": 2.8}, "mean_interband_ε2_from_800_to_2500_nm": 43}, "ground_state": {"method": "r²SCAN", "program": "dft", "energy_above_hull_meV_per_atom": 17, "magnetic_order": "none"}, "notes_on_the_results": {"notes": ["With the transitions between bands, the lowest plasmon lies at 13.08 eV, where the mean ε₁ rises through zero and ε₂, with the free electrons' part, is 0.32.", "The mean ε₂ of the transitions between bands is already over 1 at 0.3 eV, the lowest energy that is looked at, so no onset is given. A clear window, in which it stays under 1 just above the plasmon, is looked for only where the plasmon lies under 5 eV.", "The absorption of a small sphere of it in water has no strong, clear peak between 0.5 and 5 eV, but rises to 60 μm² per μm³ by 5 eV. The sphere's plasmon needs ε₁ near −3.5 and a small ε₂.", "The remaining notes are on the crystal's structure and ground state.", "Learned potentials relaxed some other structures of this formula and put them higher, and DFT didn't calculate them, so one may still be lower."]}, "run_times": {"this_property": ["r²SCAN single point with independent-particle optics (4 atoms, 500 k-points, 37 empty bands): 2.7 min on 4 vCPUs (AMD EPYC)."]}}